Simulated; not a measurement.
{"formula": "GeSi3", "space_group": "P-4m2", "property": "a dopant's or impurity's charge states, levels and formation energy", "of": {"defect": "Ta on Ge's site"}, "series": ["Guests on Ge's site in GeSi3 (P-4m2)", "Ta on Ge's site in different crystals"], "results": {"r²SCAN": {"method": {"name": "r²SCAN supercell at one k-point, searched from several starting structures in PBEsol, corrected for its size, and set against HSE06's band edges, with the energies of the states that are stable or nearly so from a larger supercell of 96 atoms at four k-points", "program": "VASP 6.6.1 for the supercells and the alignment of the band edges, and our DFT code for the host's permittivities, gap in HSE06 and competing phases, with our own scripts for the search, the relaxations and the size correction", "known_error": "As it's run here, against 33 measured levels of 4d and 5d metals on a site (21 in Si or Ge), this method was 0.18 eV off on average, or 14% of the gap (35% at worst), and mostly too high, where guessing mid-gap is 26% off. Any that it didn't find in the gap (5) count as at its edge. That passed our mark. For impurities of all sorts it missed our pass mark in Ge, since it lacked over a fifth of the levels and it often mistook the change from one guest to another: 29 levels were 24% of the gap off on average, and mostly too high. The tests of the method as it's run here weren't blind: the calculation, and our rules for which values count, were refined after results on those cases had been seen, though nothing was fitted to them. Formation energies were checked only for 8 interstitial 3d metals in Si, and were 0.43 eV (16%) from measured ones on average, and mostly too low.", "formation_energies": "They are VASP's, all raised by 0.01 eV, which is our DFT code's difference from it on single points at a charge of 0, each with its own elements. That is because VASP's PAW files here are lighter."}, "values": {"host_band_gap_in_HSE06_eV": 0.92, "stable_charges": [1, 0, -1], "transition_levels": [{"charges": "+1/0", "above_valence_band_eV": 0.25, "below_conduction_band_eV": 0.68}, {"charges": "0/-1", "above_valence_band_eV": 0.65, "below_conduction_band_eV": 0.27}], "formation_energy_with_fermi_level_at_valence_band_top_eV": {"+1": 4.52, "0": 4.77, "-1": 5.42, "-2": 6.92}, "formation_energy_with_fermi_level_in_mid_gap_eV": 4.77, "growth_for_these_energies": {"favours_the_defect": "most", "chemical_potentials_from_elements_at_0_K_eV": {"Ta": -1.38, "Ge": 0.0}, "in_equilibrium_with": ["the phases into which the crystal would decompose, in its place", "elemental Ge", "elemental Si", "solid TaSi₂ from the Materials Project"]}, "unpaired_electrons": {"+1": 0, "0": 1, "-1": 2}, "capture_of_a_carrier": {"check_of_the_relaxation_energy": {"method": "r²SCAN in VASP, on its own structures, corrected for each cell's size", "in_the_first_supercell_at_one_k_point_eV": 0.04, "in_96_atoms_with_four_k_points_eV": 0.04}, "charge_before": -1, "captures": "hole", "zero_phonon_line_eV": 0.65, "relaxation_energy_eV": 0.04, "mean_phonon_energy_meV": null, "huang_rhys_factor": null, "classical_barrier_to_nonradiative_capture_eV": null, "emission_peak_if_radiative_eV": 0.61, "emission_width_at_300_K_eV": 0.11}}, "bader_charges": {"method": "Bader's partition of r²SCAN's density in our DFT code, on VASP's structures and spins, in units of e. They are usually much smaller than formal charges.", "doubt": "For this defect, or for many in silicon, our DFT code warned of the partition, or left some electrons in basins without a nucleus. So all these charges may be far off.", "by_the_cell's_charge": {"+1": {"guest": 0.92, "atom_that_it_replaces": -0.37, "nearest_neighbours": [{"element": "Si", "count": 4, "mean_charge": -0.12, "in_the_perfect_crystal": 0.16}]}, "0": {"guest": 0.95, "atom_that_it_replaces": -0.37, "nearest_neighbours": [{"element": "Si", "count": 4, "mean_charge": -0.14, "in_the_perfect_crystal": 0.16}]}, "−1": {"guest": 0.89, "atom_that_it_replaces": -0.37, "nearest_neighbours": [{"element": "Si", "count": 4, "mean_charge": -0.07, "in_the_perfect_crystal": 0.16}]}}}, "second_code": {"method": "Our DFT code repeated the stable states in r²SCAN as single points on VASP's structures and spins, with its own PAW files and its own energies of the elements. It then searched each for a lower electronic state, with the spin free and the atoms held. The structures, the band edges, any change in a larger supercell and any hydrogen-like estimate are taken from the first calculation, so those aren't checked.", "levels_above_valence_band": {"(+1/0)": {"VASP_eV": 0.25, "dft_eV": 0.26, "difference_as_percent_of_the_gap": 1.5}, "(0/−1)": {"VASP_eV": 0.65, "dft_eV": 0.64, "difference_as_percent_of_the_gap": -1.4}}, "formation_energy_from_the_elements_in_mid_gap": {"VASP_eV": 3.37, "dft_eV": 3.38, "difference_as_percent": 0.4}, "search_by_charge": {"+1": "It found no state more than 0.05 eV lower.", "0": "It found no state more than 0.05 eV lower.", "−1": "It found no state more than 0.05 eV lower."}}, "g0w0": {"method": "Our DFT code ran G₀W₀ from r²SCAN, without spin–orbit coupling, on the host's own cell, with a k-mesh of 4×4×3, and on the defect's closed shells, with the supercell's 48 sites and one k-point. A closed shell's quasiparticle gives the level with the atoms held, and our own code corrects that for the cell's size, taking its charge as a point. VASP's energy of the relaxation that follows is added where an electron leaves, and subtracted where one arrives. A level that takes several electrons at once is the mean of its steps. These levels weren't converged in the cell's size or checked against measurements, and a d or f level can depend strongly on the functional from which G₀W₀ starts.", "host's_gap_eV": 1.05, "levels": {"(+1/0)": {"r²SCAN's_level_as_percent_of_HSE06's_gap": 27, "G₀W₀'s_level_above_its_valence_band_eV": 0.26, "as_percent_of_its_gap": 25, "steps": [{"from_charge": 1, "to_charge": 0, "G₀W₀'s_level_with_the_atoms_held_eV": 0.79, "r²SCAN's_relaxation_energy_eV": 0.41, "change_in_a_larger_supercell_eV": -0.11}]}}}}, "HSE06": {"method": {"name": "HSE06 supercell at one k-point, with the atoms relaxed from where r²SCAN left them after a search in PBEsol, and corrected for its size, with r²SCAN's changes of energy in a larger supercell of 96 atoms at four k-points", "program": "Our DFT code, after the semilocal runs in VASP 6.6.1, with our own scripts for the search, the relaxations and the size correction", "known_error": "As it's run here, against 33 measured levels of 4d and 5d metals on a site (21 in Si or Ge), this method was 0.12 eV off on average, or 10% of the gap (32% at worst), and mostly too high, where guessing mid-gap is 26% off. Any that it didn't find in the gap (6) count as at its edge. That passed our mark. For impurities of all sorts it missed our pass mark in Ge, since it lacked over a fifth of the levels and it often mistook the change from one guest to another: 30 levels were 24% of the gap off on average, and mostly too high. The tests of the method as it's run here weren't blind: the calculation, and our rules for which values count, were refined after results on those cases had been seen, though nothing was fitted to them."}, "values": {"host_band_gap_eV": 0.91, "stable_charges": [1, 0, -1], "transition_levels": [{"charges": "+1/0", "above_valence_band_eV": 0.22, "below_conduction_band_eV": 0.7}, {"charges": "0/-1", "above_valence_band_eV": 0.66, "below_conduction_band_eV": 0.26}], "capture_of_a_carrier": {"check_of_the_relaxation_energy": {"method": "r²SCAN in VASP, on its own structures, corrected for each cell's size", "in_the_first_supercell_at_one_k_point_eV": 0.04, "in_96_atoms_with_four_k_points_eV": 0.04}, "charge_before": -1, "captures": "hole", "zero_phonon_line_eV": 0.66, "relaxation_energy_eV": 0.05, "mean_phonon_energy_meV": null, "huang_rhys_factor": null, "classical_barrier_to_nonradiative_capture_eV": null, "emission_peak_if_radiative_eV": 0.61, "emission_width_at_300_K_eV": 0.11}}}, "DD-RSH-CAM": {"method": {"name": "DD-RSH-CAM supercell at one k-point, with the atoms relaxed from where r²SCAN left them after a search in PBEsol, and corrected for its size, with r²SCAN's changes of energy in a larger supercell of 96 atoms at four k-points", "program": "Our DFT code, after the semilocal runs in VASP 6.6.1, with our own scripts for the search, the relaxations and the size correction", "known_error": "As it's run here, against 31 measured levels of 4d and 5d metals on a site (21 in Si or Ge), this method was 0.17 eV off on average, or 13% of the gap (32% at worst), and mostly too high, where guessing mid-gap is 25% off. Any that it didn't find in the gap (6) count as at its edge. That passed our mark. It gave no value for 2 more. For impurities of all sorts it missed our pass mark in Ge, since it lacked over a fifth of the levels and it often mistook the change from one guest to another: 30 levels were 23% of the gap off on average, and mostly too high. The tests of the method as it's run here weren't blind: the calculation, and our rules for which values count, were refined after results on those cases had been seen, though nothing was fitted to them."}, "values": {"host_band_gap_eV": 0.86, "stable_charges": [1, 0, -1], "transition_levels": [{"charges": "+1/0", "above_valence_band_eV": 0.29, "below_conduction_band_eV": 0.57}, {"charges": "0/-1", "above_valence_band_eV": 0.6, "below_conduction_band_eV": 0.26}], "capture_of_a_carrier": {"check_of_the_relaxation_energy": {"method": "r²SCAN in VASP, on its own structures, corrected for each cell's size", "in_the_first_supercell_at_one_k_point_eV": 0.41, "in_96_atoms_with_four_k_points_eV": 0.5}, "charge_before": 1, "captures": "electron", "zero_phonon_line_eV": 0.57, "relaxation_energy_eV": 0.29, "mean_phonon_energy_meV": 15, "huang_rhys_factor": null, "classical_barrier_to_nonradiative_capture_eV": 0.07, "emission_peak_if_radiative_eV": null, "emission_width_at_300_K_eV": null}}}}, "agreement": "The functionals r²SCAN, HSE06 and DD-RSH-CAM agree that this defect can turn positive (a donor level) or negative (an acceptor level), and that it is stable at a charge of +1, 0 and −1. A level counts here however deep it is, and needn't dope the crystal. Of the levels that can be compared, (+1/0) differs most: r²SCAN, HSE06 and DD-RSH-CAM put it 27%, 24% and 34% of the way up their gaps, and differ by 10% of the gap. These results aren't independent: the hybrids start from r²SCAN's structures and spins, or from each other's, and try no other charge, and r²SCAN takes HSE06's band edges.", "formation_energy_from_the_elements_in_mid_gap": {"about": "The guest comes from its element at 0 K, and any atom that it replaces returns to its own, so no compound limits their chemical potentials. The Fermi level is in the middle of HSE06's gap, and each method has its own lowest charge there. The elements have r²SCAN's structures and magnetic orders in each method, but for weak moments and moves worth under 0.05 eV, and any change that r²SCAN found in a larger supercell is added in each. Unless it's noted otherwise, the r²SCAN and rev-vdW-DF2 values are VASP's, shifted by our DFT code's difference from it on single points in r²SCAN. The HSE06 value comes from the same code and supercells as its levels, with no dispersion forces. The rev-vdW-DF2 value comes from single points in VASP on r²SCAN's structures and spins, at each charge within 0.5 eV of the lowest in r²SCAN. HSE06's and rev-vdW-DF2's formation energies haven't been checked against measurements. The charge in mid-gap is 0 in r²SCAN, 0 in HSE06, +1 in rev-vdW-DF2. HSE06's value rests on elemental Ta, and a hybrid is poorly suited to a metal with partly filled d bands.", "r²SCAN": {"program": "VASP, shifted towards our DFT code", "charge": 0, "energy_eV": 3.38}, "HSE06": {"program": "our DFT code", "charge": 0, "energy_eV": 3.48, "by_charge_with_fermi_level_at_valence_band_top_eV": {"+1": 3.26, "0": 3.48, "−1": 4.13}}, "rev-vdW-DF2": {"program": "VASP, shifted towards our DFT code", "charge": 1, "energy_eV": 3.44}, "agreement": {"on_the_sign": "they agree", "spread_eV": 0.1, "spread_as_percent_of_the_mean_size": 3}}, "explaining_quantities": {"about": "These are for the first supercell, and the charges that came out stable, except those whose energy is only an estimate. Each functional relaxes from the last one's structure, and stops once it's predicted to gain under 8 meV more (16 in r²SCAN, after its first step), so distances may be a few hundredths of an Å off its own minimum, or still the last one's. One k-point can split bonds that should be equal, by as much as 6% for a soft centre in a narrow gap, and so a splitting of that size doesn't show a real distortion. A guest's move off its site may be false too. Orbitals are Kohn–Sham ones at the supercell's one k-point, which misses the band edges, and count from that functional's own valence-band top with no correction for the cell's charge, so they aren't transition levels. The nearest atoms needn't all be bonded.", "host_band_edges_on_r²SCAN's_structure_with_the_mean_potentials_aligned": {"r²SCAN": {"valence_band_top_eV": 0.0, "conduction_band_bottom_eV": 0.57}, "HSE06": {"valence_band_top_eV": -0.23, "conduction_band_bottom_eV": 0.69}}, "host_static_permittivity_in_r²SCAN_principal_values": [12.4, 12.4, 12.4], "r²SCAN": {"moments_and_shares": "within VASP's atomic spheres", "nearest_atoms_of_the_replaced_atom_Å": {"Si": [2.39, 2.39, 2.4, 2.4]}, "by_charge": {"+1": {"nearest_atoms_Å": {"Si": [2.44, 2.45, 2.46, 2.73]}, "guest_off_its_site_Å": 0.84, "largest_move_of_a_host_atom_Å": 0.51, "the_cell's_moment_μB": 0, "highest_filled_orbital": {"eV": -0.35, "percent_on_the_guest": 11}, "lowest_empty_orbital": {"eV": 0.7, "percent_on_the_guest": 59}}, "0": {"nearest_atoms_Å": {"Si": [2.5, 2.51, 2.52, 2.52]}, "guest_off_its_site_Å": 0.07, "largest_move_of_a_host_atom_Å": 0.17, "the_cell's_moment_μB": 1, "moment_on_the_guest_μB": 0.56, "highest_filled_orbital": {"eV": -0.01, "percent_on_the_guest": 76}, "lowest_empty_orbital": {"eV": 0.41, "percent_on_the_guest": 69}}, "-1": {"nearest_atoms_Å": {"Si": [2.49, 2.49, 2.5, 2.5]}, "guest_off_its_site_Å": 0.01, "largest_move_of_a_host_atom_Å": 0.11, "the_cell's_moment_μB": 2, "moment_on_the_guest_μB": 0.95, "highest_filled_orbital": {"eV": 0.23, "percent_on_the_guest": 69}, "lowest_empty_orbital": {"eV": 1.01, "percent_on_the_guest": 33}}}}, "HSE06": {"moments_and_shares": "Hirshfeld's and Voronoi's, in our DFT code", "nearest_atoms_of_the_replaced_atom_Å": {"Si": [2.39, 2.39, 2.4, 2.4]}, "by_charge": {"+1": {"nearest_atoms_Å": {"Si": [2.46, 2.46, 2.47, 2.73]}, "guest_off_its_site_Å": 0.84, "largest_move_of_a_host_atom_Å": 0.51, "the_cell's_moment_μB": 0, "highest_filled_orbital": {"eV": -0.38, "percent_on_the_guest": 6}, "lowest_empty_orbital": {"eV": 1.09, "percent_on_the_guest": 30}}, "0": {"nearest_atoms_Å": {"Si": [2.5, 2.5, 2.51, 2.51]}, "guest_off_its_site_Å": 0.07, "largest_move_of_a_host_atom_Å": 0.16, "the_cell's_moment_μB": 1, "moment_on_the_guest_μB": 0.72, "highest_filled_orbital": {"eV": -0.14, "percent_on_the_guest": 51}, "lowest_empty_orbital": {"eV": 0.88, "percent_on_the_guest": 39}}, "-1": {"no_atom_moved_in_this_functional": true, "nearest_atoms_Å": {"Si": [2.49, 2.49, 2.5, 2.5]}, "guest_off_its_site_Å": 0.01, "largest_move_of_a_host_atom_Å": 0.11, "the_cell's_moment_μB": 2, "moment_on_the_guest_μB": 1.25, "highest_filled_orbital": {"eV": 0.23, "percent_on_the_guest": 45}, "lowest_empty_orbital": {"eV": 1.4, "percent_on_the_guest": 11}}}}, "DD-RSH-CAM": {"moments_and_shares": "Hirshfeld's and Voronoi's, in our DFT code", "nearest_atoms_of_the_replaced_atom_Å": {"Si": [2.39, 2.39, 2.4, 2.4]}, "by_charge": {"+1": {"nearest_atoms_Å": {"Si": [2.46, 2.46, 2.47, 2.72]}, "guest_off_its_site_Å": 0.85, "largest_move_of_a_host_atom_Å": 0.53, "the_cell's_moment_μB": 0, "highest_filled_orbital": {"eV": -0.37, "percent_on_the_guest": 6}, "lowest_empty_orbital": {"eV": 1.05, "percent_on_the_guest": 28}}, "0": {"nearest_atoms_Å": {"Si": [2.5, 2.5, 2.51, 2.51]}, "guest_off_its_site_Å": 0.08, "largest_move_of_a_host_atom_Å": 0.17, "the_cell's_moment_μB": 1, "moment_on_the_guest_μB": 0.72, "highest_filled_orbital": {"eV": -0.15, "percent_on_the_guest": 50}, "lowest_empty_orbital": {"eV": 0.81, "percent_on_the_guest": 39}}, "-1": {"nearest_atoms_Å": {"Si": [2.48, 2.48, 2.49, 2.49]}, "guest_off_its_site_Å": 0.03, "largest_move_of_a_host_atom_Å": 0.11, "the_cell's_moment_μB": 2, "moment_on_the_guest_μB": 1.22, "highest_filled_orbital": {"eV": 0.17, "percent_on_the_guest": 44}, "lowest_empty_orbital": {"eV": 1.3, "percent_on_the_guest": 12}}}}}, "structure": {"host": {"relaxed_in": "r²SCAN", "relaxed_by": "our DFT code", "cell": {"a": 3.886, "c": 5.493}, "sites": [["Ge", "1a", 0, 0, 0], ["Si", "1c", 0.5, 0.5, 0.5], ["Si", "2g", 0, 0.5, 0.2549]], "starting_structure": "an ordered model of a disordered alloy, made by putting other elements into a structure from the Materials Project or the Crystallography Open Database and relaxing it with the learned potential PET-OMat"}, "defect_in_r²SCAN": {"supercell_vectors_Å": [[-3.886, -7.771, -5.493], [3.886, -7.771, 5.493], [-7.771, 3.886, 5.493]], "the_16_nearest_atoms_from_the_guest_by_charge_Å": {"+1": [["Si", -0.86, -2.11, 0.89], ["Si", -0.85, 2.11, 0.91], ["Si", 1.22, 0.0, -2.13], ["Si", -2.2, -0.02, -1.62], ["Ge", 3.09, 0.01, -0.47], ["Si", 1.22, -1.92, 2.18], ["Si", 1.22, 1.93, 2.18], ["Si", 1.25, 0.01, 3.56], ["Si", 3.19, 1.96, 0.89], ["Si", 3.19, -1.96, 0.9], ["Si", -2.71, 1.97, 2.32], ["Ge", -0.64, 4.0, -0.53], ["Si", -2.71, -1.99, 2.32], ["Si", 1.28, -2.01, -3.33], ["Ge", -0.69, -4.01, -0.53], ["Si", 1.31, 2.01, -3.34]], "0": [["Si", 0.0, -2.05, 1.44], ["Si", -0.01, 2.05, 1.45], ["Si", 1.96, -0.01, -1.58], ["Si", -1.97, -0.02, -1.57], ["Ge", 3.83, -0.01, -0.03], ["Ge", 0.01, 3.86, -0.09], ["Ge", -3.86, -0.02, -0.08], ["Ge", -0.01, -3.87, -0.09], ["Si", 1.96, 1.97, 2.73], ["Si", -1.98, 1.96, 2.73], ["Si", 1.96, -1.98, 2.73], ["Si", -1.97, -1.98, 2.73], ["Si", -1.96, 1.95, -2.86], ["Si", 1.95, 1.95, -2.87], ["Si", -1.96, -1.99, -2.85], ["Si", 1.95, -1.98, -2.87]], "-1": [["Si", 0.02, 1.99, 1.49], ["Si", 0.01, -2.0, 1.48], ["Si", 2.01, -0.01, -1.49], ["Si", -1.99, -0.02, -1.51], ["Ge", 0.01, 3.84, -0.02], ["Ge", 0.01, -3.86, -0.01], ["Ge", -3.87, -0.02, -0.03], ["Ge", 3.88, 0.0, 0.02], ["Si", -1.94, 1.96, 2.78], ["Si", -1.96, 1.95, -2.8], ["Si", -1.94, -1.98, 2.79], ["Si", 1.97, -1.98, 2.78], ["Si", 1.98, 1.94, -2.8], ["Si", 1.97, 1.97, 2.78], ["Si", -1.96, -1.98, -2.79], ["Si", 1.98, -1.97, -2.79]]}}}, "notes": {"on all the methods": ["Charges from +1 to −3 were calculated, in a supercell of 48 atoms whose images lie 10.3 Å apart. There, at one mean-value k-point, away from Γ, VASP relaxed 51 defect structures with PBEsol, and then, with r²SCAN, the best at each charge that the defect held. A relaxation stops, often at its first step in the second functional, once it is predicted to gain under 4 meV more in the first or 8 meV in the second (16 after its first step), and that gain is counted. One that runs out of steps may have up to 50 meV left. The size correction (after Kumagai and Oba) uses a static permittivity of 12.4. Of the structures in PBEsol, 28 began from random distortions, at charges of +1, 0 and −1. Where PBEsol left other forms near the best there, the lowest few were relaxed in r²SCAN too. Next, two in PBEsol began from the best structure of a nearby charge. Of the forms from PBEsol, the best with the guest on its site was also relaxed in r²SCAN, however high it lay, at +1. That stage lowered the first supercell's own state by 0.22 eV at +1. Since the first supercell's size can decide between close structures, four more of them, at charges of +1, 0 and −1, were relaxed in r²SCAN in a larger one too. No clearly lower state came of that.", "Only the nearest neighbours are listed, so longer bonds may be left out.", "Every value leaves out spin–orbit coupling, which in r²SCAN narrows the host's gap by 0.04 eV (7%). It is strong in the 5d shell of Ta, so any level or spin that involves that shell is less sure.", "The host was relaxed with its symmetry kept. On a coarser k-mesh that both codes took, VASP's gap with the supercell's PAW files differs from our DFT code's in HSE06 by +0.010 eV (+1.1%), and in DD-RSH-CAM by +0.031 eV (+3.5%).", "DD-RSH-CAM's share of exact exchange comes from the electronic permittivity in r²SCAN, and wasn't made self-consistent. Fitted to the screening in the random-phase approximation on r²SCAN's bands, its inverse range is 1.23 Å⁻¹.", "The search can still miss a lower structure. In 91 settled defects of a random sample, twelve further random starting structures at each charge that they held lowered the least energy at some Fermi level by over 0.1 eV in 11, in r²SCAN's first supercell. The median of those falls was 0.4 eV (17% of the gap), and the largest 1.9 eV. Counting unstable charges too, 27 of 424 states fell by over 0.1 eV. This record's values include no such further random structures.", "At a charge of +1, the search's last stage replaced its earlier state, for a gain of under 0.5 eV. That earlier state could still be the lower in a larger supercell or a hybrid.", "To scale any error here, 0.1 eV is 11% of this crystal's gap in HSE06. The tests and other runs of ours that the methods' notes cite mostly used earlier builds of the programs."], "on r²SCAN": ["Aligned by the mean electrostatic potential, HSE06's valence-band top lies 0.23 eV below r²SCAN's, and its conduction-band bottom 0.12 eV above r²SCAN's, whose gap is 0.57 eV with the supercell's settings. Unless it is said below, a deep level stays put while those edges move, so its depth changes by that edge's shift.", "With r²SCAN, VASP also relaxed the states that are stable or nearly so in a larger supercell, of 96 atoms whose images lie 13.5 Å apart, and corrected them likewise. That changed their energies by +0.29 eV at +1, +0.18 eV at 0 and +0.16 eV at −1. In that cell they and the perfect crystal were last relaxed with four k-points in place of one, which by itself changed their energies by up to 0.09 eV. The results include those changes, while the structures and the relaxation that follows a capture are the first cell's. Any other charge takes the change of the nearest one that was repeated. Counting from the valence-band top, the first cell alone gave (+1/0) at 0.36 eV; (0/−1) at 0.66 eV. A still larger cell might move (+1/0) and the formation energy by up to as much again, either way.", "At a charge of +1, it has 4 Si at 2.44 to 2.73 Å, where Ge had 4 Si at 2.39 Å, and lies 0.8 Å off the site. At a charge of 0, with one unpaired electron and 82% of the atoms' spin on one Ta, it has 4 Si at 2.51 Å, where Ge had 4 Si at 2.39 Å. At a charge of −1, with two unpaired electrons and 78% of the atoms' spin on one Ta, it has 4 Si at 2.49 Å, where Ge had 4 Si at 2.39 Å.", "These energies put the crystal 8 meV per atom above its competing phases of other formulas, which is within the functional's error, so it is taken as level with them, which narrows the chemical potentials' range or fixes them.", "At a charge of −1 the defect can capture a hole from the valence-band top, which frees 0.65 eV. The atoms then move, by 1.3 amu^½ Å in mass-weighted distance, and give 0.04 eV to phonons, so the emission peaks at 0.61 eV. They relax too little within the cell for the phonons' energy to be told from noise, but by a classical estimate the band is 0.11 eV wide at half its height at 300 K. As it came, that energy is 31 meV, for a Huang–Rhys factor of 1.3, which is only for information. The two states' parabolas cross 2.3 eV up, which is the classical barrier to capture without light. Any error in HSE06's gap passes into these energies. This isn't the light of a transition within Ta's own d or f shells, which wasn't calculated. With so little relaxation the barrier can't be told from noise either. In our tests of an earlier version of this method in GaN, emission peaks were 0.15 to 0.9 eV too low, or 4 to 26% of its gap.", "Where Ta has a partly filled d or f shell, its levels are less sure, since r²SCAN misplaces such a shell.", "With the Fermi level at the valence-band top, the formation energy is 8.89 eV at a charge of −3. By these runs that charge is never stable, and in a larger cell the defect may not keep it.", "The chemical potentials rest on energies at 0 K in r²SCAN, by our DFT code, of the elements, the host and any competing phases, each relaxed within its symmetry and searched for lower magnetic states in small cells. Those phases were picked from lists of known and predicted crystals by earlier calculations and learned potentials' estimates, so one may have been missed. Unmeasured cells that seem to be only the host with a little of the guest weren't counted."], "on HSE06": ["Our DFT code then relaxed the perfect cell and five of the defect's structures in HSE06, on the same lattice. The perfect cell's atoms hardly moved. The valence-band top and the gap of 0.91 eV are HSE06's by our DFT code for the crystal's own cell, whose atoms were relaxed likewise, but on a k-mesh and with its symmetry kept. That narrowed the gap by 0.01 eV.", "At each structure's end our DFT code searched for a lower electronic state, with the net spin free. The atoms were held in that search, so it can miss a state that is lower only once they have moved. For the states that count it found none more than 0.03 eV lower.", "With r²SCAN, VASP also relaxed the states that are stable or nearly so in a larger supercell, of 96 atoms whose images lie 13.5 Å apart, and corrected them likewise. That changed their energies by +0.29 eV at +1, +0.18 eV at 0 and +0.16 eV at −1. In that cell they and the perfect crystal were last relaxed with four k-points in place of one, which by itself changed their energies by up to 0.09 eV. HSE06 wasn't run in that cell, and its energies at those charges are given the same changes. A still larger cell might move a level by up to as much again, either way. Any other charge takes the change of the nearest one that was repeated.", "As the Fermi level rises through the gap, the defect's charge goes from +1 to 0, then −1. (+1/0) lies 0.22 eV above the valence-band top and 0.70 eV below the conduction-band bottom. (0/−1) lies 0.66 eV above the valence-band top and 0.26 eV below the conduction-band bottom.", "Counting from the valence-band top, the study from r²SCAN's energies, in HSE06's gap of 0.92 eV on r²SCAN's structure, has (+1/0) at 0.25 eV; (0/−1) at 0.65 eV.", "At a charge of +1, it has 4 Si at 2.46 to 2.73 Å, where Ge had 4 Si at 2.39 Å, and lies 0.8 Å off the site. At a charge of 0, with one unpaired electron and 72% of the atoms' spin on one Ta, it has 4 Si at 2.51 Å, where Ge had 4 Si at 2.39 Å. At a charge of −1, with two unpaired electrons and 62% of the atoms' spin on one Ta, it has 4 Si at 2.49 Å, where Ge had 4 Si at 2.39 Å.", "The defect's own relaxation in HSE06 gained 0.01 eV at +1, 0.00 eV at 0, 0.00 eV at −1, 0.00 eV at −2 and 0.00 eV at −3.", "At a charge of −1 the defect can capture a hole from the valence-band top, which frees 0.66 eV. The atoms then move, by 1.3 amu^½ Å in mass-weighted distance, and give 0.05 eV to phonons, so the emission peaks at 0.61 eV. They relax too little within the cell for the phonons' energy to be told from noise, but by a classical estimate the band is 0.11 eV wide at half its height at 300 K. As it came, that energy is 32 meV, for a Huang–Rhys factor of 1.4, which is only for information. The two states' parabolas cross 2.0 eV up, which is the classical barrier to capture without light. Any error in HSE06's gap passes into these energies. This isn't the light of a transition within Ta's own d or f shells, which wasn't calculated. With so little relaxation the barrier can't be told from noise either. This hybrid's light, as it's calculated here, wasn't checked against measurement.", "Where Ta has a partly filled d or f shell, its levels are less sure, since its starting structures and spins come from semilocal functionals, and a hybrid too can misplace such a shell."], "on DD-RSH-CAM": ["Our DFT code then relaxed the perfect cell and five of the defect's structures in DD-RSH-CAM, on the same lattice. The perfect cell's atoms hardly moved. The valence-band top and the gap of 0.86 eV are DD-RSH-CAM's by our DFT code for the crystal's own cell, whose atoms were relaxed likewise, but on a k-mesh and with its symmetry kept. That narrowed the gap by 0.03 eV. DD-RSH-CAM's share of exact exchange falls from 100% at short range to 8% at long range, which is the inverse of the crystal's electronic permittivity, and is half way between at 0.4 Å.", "At each structure's end our DFT code searched for a lower electronic state, with the net spin free. The atoms were held in that search, so it can miss a state that is lower only once they have moved. For the states that count it found none more than 0.03 eV lower.", "With r²SCAN, VASP also relaxed the states that are stable or nearly so in a larger supercell, of 96 atoms whose images lie 13.5 Å apart, and corrected them likewise. That changed their energies by +0.29 eV at +1, +0.18 eV at 0 and +0.16 eV at −1. In that cell they and the perfect crystal were last relaxed with four k-points in place of one, which by itself changed their energies by up to 0.09 eV. DD-RSH-CAM wasn't run in that cell, and its energies at those charges are given the same changes. A still larger cell might move a level by up to as much again, either way. Any other charge takes the change of the nearest one that was repeated.", "As the Fermi level rises through the gap, the defect's charge goes from +1 to 0, then −1. (+1/0) lies 0.29 eV above the valence-band top and 0.57 eV below the conduction-band bottom. (0/−1) lies 0.60 eV above the valence-band top and 0.26 eV below the conduction-band bottom.", "Counting from the valence-band top, the study from r²SCAN's energies, in HSE06's gap of 0.9 eV, has (+1/0) at 0.25 eV; (0/−1) at 0.65 eV. That puts (+1/0) 0.68 eV and (0/−1) 0.27 eV below HSE06's conduction-band bottom.", "At a charge of +1, it has 4 Si at 2.46 to 2.72 Å, where Ge had 4 Si at 2.39 Å, and lies 0.8 Å off the site. At a charge of 0, with one unpaired electron and 72% of the atoms' spin on one Ta, it has 4 Si at 2.50 Å, where Ge had 4 Si at 2.39 Å. At a charge of −1, with two unpaired electrons and 61% of the atoms' spin on one Ta, it has 4 Si at 2.48 Å, where Ge had 4 Si at 2.39 Å.", "The defect's own relaxation in DD-RSH-CAM gained 0.01 eV at +1, 0.01 eV at 0, 0.00 eV at −1, 0.01 eV at −2 and 0.01 eV at −3.", "At a charge of +1 the defect can capture an electron from the conduction-band bottom, which frees 0.57 eV. The atoms then move, by 11.4 amu^½ Å in mass-weighted distance, and give 0.29 eV to phonons, so the emission peaks at 0.29 eV. By the forces that set off that motion, the phonons' mean energy is 15 meV. That makes the band 0.15 eV wide at half its height in the cold, and 0.29 eV at 300 K. The two states' parabolas cross 0.07 eV up, which is the classical barrier to capture without light. Any error in DD-RSH-CAM's gap passes into these energies. Stiff modes rule the phonons' mean energy, and far softer ones the atoms' motion, so that Huang–Rhys factor can't be trusted. This isn't the light of a transition within Ta's own d or f shells, which wasn't calculated. By these energies so much of what the capture frees goes to phonons that it would hardly give light, so its peak and width are only for information. This hybrid's light, as it's calculated here, wasn't checked against measurement.", "Where Ta has a partly filled d or f shell, its levels are less sure, since its starting structures and spins come from semilocal functionals, and a hybrid too can misplace such a shell."]}, "run_times": ["HSE06 single point, with a search for lower states, in our DFT code, 2 runs (48 atoms): 65 to 427 s each on 8 vCPUs (AMD EPYC, Intel Xeon).", "HSE06 relaxation, with a search for lower states, in our DFT code, 6 runs (48 atoms): 29 to 509 s each on 8 vCPUs (AMD EPYC, Intel Xeon).", "HSE06 band edges of the host in our DFT code (4 atoms): 4 s on 16 vCPUs (AMD EPYC).", "HSE06 relaxation of the host's own cell in our DFT code (4 atoms): 11 s on 8 vCPUs (Intel Xeon).", "HSE06 band edges of the host in our DFT code (4 atoms): 14 s on 8 vCPUs (Intel Xeon).", "DD-RSH-CAM single point, with a search for lower states, in our DFT code, 2 runs (48 atoms): 68 to 1,051 s each on 8 vCPUs (AMD EPYC, Intel Xeon).", "DD-RSH-CAM relaxation, with a search for lower states, in our DFT code, 6 runs (48 atoms): 33 to 953 s each on 8 vCPUs (AMD EPYC, Intel Xeon).", "DD-RSH-CAM band edges of the host in our DFT code (4 atoms): 4 s on 16 vCPUs (AMD EPYC).", "DD-RSH-CAM relaxation of the host's own cell in our DFT code (4 atoms): 11 s on 8 vCPUs (AMD EPYC).", "DD-RSH-CAM band edges of the host in our DFT code (4 atoms): 12 s on 8 vCPUs (Intel Xeon).", "HSE06 single point of a reference in our DFT code, 2 runs (1 to 2 atoms): 13 to 16 s each on 8 vCPUs (AMD EPYC).", "r²SCAN single point, with a search for lower states, in our DFT code, 4 runs (48 atoms): 25 to 87 s each on 8 vCPUs (AMD EPYC).", "r²SCAN single point of a reference in our DFT code, 2 runs (1 to 2 atoms): 4 to 5 s each on 8 vCPUs (AMD EPYC, Intel Xeon).", "G₀W₀ of the host in our DFT code (4 atoms): 14 s on 16 vCPUs (Intel Xeon).", "G₀W₀ of a doped supercell in our DFT code (48 atoms): 63 s on 16 vCPUs (Intel Xeon)."]}